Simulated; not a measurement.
{"formula": "WFe2Ni2", "space_group": "C2/m", "property": "electric field gradients and quadrupole couplings", "method": {"name": "r²SCAN", "program": "our DFT code", "known_error": "In our tests on 74 crystals, none a known magnet or with a U, 83 quadrupole couplings lay typically 10% from the measured ones, but small ones can be far off, and in four salts with nearly degenerate d orbitals Fe's Mössbauer splittings were mostly 1.6 to 3 times too large."}, "notes": ["The gradients are for atoms at rest. Vzz is the tensor's principal value of largest size. A coupling is the size of eQVzz/h, for the isotope's tabulated quadrupole moment Q (Stone, IAEA, INDC(NDS)-0833, 2021).", "Spin–orbit coupling is left out, which can move the gradients at and beside W. In our tests it moved some heavy elements' by next to nothing, and Bi's in Bi₂Se₃ by over half.", "The gradient at Ni is less sure than the known error says. In our repeats of gradients over 0.3 × 10²¹ V/m² that passed our other checks, our DFT code's and VASP's sizes differed by over a quarter at 17 of 48 sites of Ni and 12 of 44 of Ir, against 4% of all others.", "We haven't compared a gradient at W with measurement, so the known error doesn't cover it.", "The gradients are those of the magnetic state, whose order, uneven filling of the orbitals or slight distortion can give a site a gradient or an asymmetry that the structure's symmetry forbids. Where it makes a site's atoms differ, the largest is given. An NQR line leaves out the hyperfine field of that order, which would split it.", "The remaining notes are on the crystal's structure and ground state.", "r²SCAN puts the magnetic metals Cr, Fe and Co too low in energy beside many of their compounds, so one that has been made can seem unstable, most of all where that element is among its competing phases.", "r²SCAN can give a metal moments that are too large, or that the real one lacks, and can choose the wrong order."], "caution": "Some of these results are doubtful; see the notes after them.", "values": {"sites": {"W": {"Vzz_1e21_V_per_m2": 4.18, "asymmetry": 0.02}, "Fe": {"Vzz_1e21_V_per_m2": 1.6, "asymmetry": 0.43}, "Ni": {"Vzz_1e21_V_per_m2": -1.67, "asymmetry": 0.28, "Vzz_axis": "along its bonds to Fe and Ni", "isotope": "61Ni", "quadrupole_coupling_size_MHz": 6.53, "highest_NQR_line_MHz": 3.31}}}, "structure": {"cell": {"a": 8.083, "b": 3.58, "c": 5.794, "beta": 134.4}, "sites": [["W", "2a", 0, 0, 0], ["Fe", "4i", 0.407, 0, 0.2114], ["Ni", "4i", 0.1986, 0, 0.5969]], "relaxed_in": "r²SCAN", "starting_structure": "a calculated one from the Alexandria database"}, "ground_state": {"method": "r²SCAN", "program": "our DFT code", "energy_above_hull_meV_per_atom": 168, "magnetic_order": "ferromagnetic"}, "notes_on_the_results": {"notes": ["By Löwdin's projections, Ni's d orbitals hold 8.79 electrons, and dxy + dx²−y² − (dxz + dyz)/2 − dz² is −0.06, with z along the axis of Vzz. These counts move charge from anions to cations, so they compare only between sites with like neighbours, and to about 0.03 electron. A positive imbalance makes Vzz more positive, but uneven p orbitals, which aren't counted, often outweigh it.", "At W and Fe, a coarser mesh of k-points may change the gradient by up to a quarter, or by 0.04 × 10²¹ V/m² where it is small."]}, "run_times": {"this_property": ["Our DFT code, r²SCAN single point with electric field gradients, 2 runs (5 atoms, spin-polarised): 1.8 min (3,072 k-points) and 4.3 min (6,912 k-points) on 16 vCPUs (Intel Xeon).", "Our DFT code, r²SCAN single point (5 atoms, 1,440 k-points, spin-polarised): 68 s on 16 vCPUs (Intel Xeon).", "Together these used 1.9 vCPU-hours."]}}